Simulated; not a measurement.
{"formula": "GaAsO4", "space_group": "P3_121", "property": "surface energy and band edges", "of": {"face": "(1 0 -1 1)", "terminations": ["half a plane of Ga, with GaO at 0.47 Å beneath it as cut", "half a plane of Ga, with GaO at 0.47 Å beneath it as cut"]}, "method": {"name": "r²SCAN on a slab, with HSE06 for the band edges that are marked so", "program": "dft", "known_error": "In our tests on ten faces, ionisation energies were on average 0.4 eV off in HSE06 and 0.8 in r²SCAN, and up to 1.1 and 1.7 too low (MgO), and seven faces' affinities 0.3 and 0.4 eV off on average, and up to 0.9 and 1.2; the surface energy is untested."}, "notes": ["The cut parts groups that share a corner in the crystal, and leaves the bridging O on only one of them. Such a face may bond again in a way that wasn't found, and lie much lower.", "The band edges are the crystal's own, and leave out the face's states in the gap, which either side may hold.", "The cut leaves half of one plane on each side, and a face that ends in a whole plane can have very different values.", "The cut breaks 6.5 Ga–O (1.83 to 1.84 Å) bonds per nm², for the two new faces together.", "The slab's two sides end in the same planes, but their atoms may lie differently, so its energy and stress are their means, and any pair of numbers has one for each.", "The slab is bare and stoichiometric. A learned potential (PET-OMat) chose its cut and starting positions, from which r²SCAN relaxed it, with its middle held. A reconstruction may have been missed.", "The remaining notes are on the crystal's structure and ground state.", "The gap in r²SCAN is typically 20 to 30% too narrow, by our tests."], "caution": "Some of these results are doubtful; see the notes after them.", "structure": {"cell": {"a": 4.999, "c": 11.439}, "sites": [["Ga", "3a", 0.451, 0, "1/3"], ["As", "3b", 0.4491, 0, "5/6"], ["O", "6c", 0.0801, 0.6825, 0.2836], ["O", "6c", 0.1014, 0.7044, 0.7949]], "relaxed_in": "r²SCAN", "starting_structure": "a measured one from the Crystallography Open Database", "slab": {"atoms": 180, "thickness_A": 20.2, "surface_cell": {"a": 10.0, "b": 12.48, "gamma": 78.4}}}, "values": {"mean_surface_energy_J_per_m2": 0.93, "ionisation_energy_eV": [9.25, 9.25], "electron_affinity_eV": [5.12, 5.12], "ionisation_energy_hse06_eV": [10.16, 10.16], "electron_affinity_hse06_eV": [4.76, 4.76], "filled_surface_states_above_valence_top_eV": 1.32, "mean_tensile_surface_stress_averaged_over_directions_N_per_m": 0.1, "outer_atoms_move_out_from_slab_middle_A": [{"Ga": -1.14}, {"Ga": -1.12}]}, "ground_state": {"method": "r²SCAN", "program": "dft", "energy_above_hull_meV_per_atom": 0, "magnetic_order": "none"}, "notes_on_the_results": {"notes": ["Relaxing moves Ga atoms by up to 1.6 Å, so the values are of a face that has rearranged, and may no longer end as it was cut."]}, "run_times": {"this_property": ["The learned potential PET-OMat, first guess at the structure, which DFT may not use (18 atoms): 12 s on 4 vCPUs (Intel Xeon).", "The learned potential PET-OMat, screening and relaxations of candidate slabs, 4 runs: from 4.9 min (at most 128 atoms, 1 face) to 15 min (at most 128 atoms, 12 faces) on 16 vCPUs, summing to 31 min.", "r²SCAN relaxation in a fixed cell (54 atoms, 8 k-points, cell with vacuum, 5 steps): 96 s on 4 vCPUs (Intel Xeon 6975P-C).", "r²SCAN relaxation in a fixed cell, 4 runs (cell with vacuum): from 65 s (54 atoms, 8 k-points, 9 steps) to 3.4 min (180 atoms, 4 k-points, 6 steps) on 16 vCPUs (AMD EPYC), summing to 7.4 min.", "r²SCAN single point, 5 runs: from 26 s (18 atoms, 60 k-points) to 1.7 min (54 atoms, 10 k-points, cell with vacuum) on 4 vCPUs, summing to 4.0 min.", "r²SCAN single point, 7 runs: from 27 s (54 atoms, 10 k-points, cell with vacuum) to 25 min (180 atoms, 30 k-points, cell with vacuum) on 16 vCPUs (AMD EPYC), summing to 39 min.", "r²SCAN single point (108 atoms, 6 k-points, cell with vacuum): 5 s on one H100 GPU.", "r²SCAN single point with band energies, 2 runs (cell with vacuum): 2.3 min (90 atoms, 10 k-points, bands at 18 k-points) and 6.8 min (180 atoms, 6 k-points, bands at 14 k-points) on 16 vCPUs (AMD EPYC).", "r²SCAN single point with band energies (18 atoms, 36 k-points, bands at 1 k-point): 14 s on 4 vCPUs (AMD EPYC).", "HSE06 single point (18 atoms, 36 k-points): 32 s on 16 vCPUs (AMD EPYC).", "HSE06 single point, 2 runs (cell with vacuum): 11 min (54 atoms, 3 k-points) and 80 min (108 atoms, 2 k-points) on 16 vCPUs (AMD EPYC).", "Together these used 48 vCPU-hours and 5 s of an H100.", "These runs were for 3 cuts of its faces together."]}}